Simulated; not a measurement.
{"formula": "MgCd2Se2S", "space_group": "Cmc2_1", "property": "point defect", "of": {"defect": "Se on S's site"}, "method": {"name": "HSE06 supercell at one k-point, with the atoms held where r²SCAN+rVV10 left them after a search in PBEsol, and corrected for its size", "program": "VASP 6.6.1, with our DFT code for the band gap and the permittivities, and pydefect 0.10.1 for the correction"}, "notes": ["Charges from +2 to −2 were calculated, in a supercell of 48 atoms whose images lie 10.0 Å apart. There, at one mean-value k-point, away from Γ, VASP relaxed 17 defect structures with PBEsol, and then, with r²SCAN+rVV10, the best at each charge that the defect held. A relaxation stops, often at its first step in the second functional, once it is predicted to gain under 4 meV more in the first or 8 meV in the second, and that gain is counted. One that runs out of steps may have up to 50 meV left. The size correction (after Kumagai and Oba) uses a static permittivity of 8.1 to 8.7 by axis.", "VASP then ran HSE06 on one of the defect's structures and on the perfect cell, with the atoms held. Those are the states that were stable in r²SCAN or might become so, and the hybrid hasn't tested any other charge. The valence-band top is the perfect cell's highest level, moved by r²SCAN's step from its k-point to the true top, and the gap of 2.5 eV is HSE06's by our DFT code.", "An electron that might trap itself beside it wasn't sought. Only the nearest neighbours are listed, so longer bonds may be left out.", "The remaining notes are on the crystal's structure and ground state.", "The gap in r²SCAN+rVV10 is typically 20 to 30% too narrow, by our tests."], "caution": "Some of these results are doubtful; see the notes after them.", "values": {"host_band_gap_eV": 2.46, "stable_charges": [0], "transition_levels": []}, "structure": {"cell": {"a": 12.679, "b": 7.286, "c": 6.844}, "sites": [["Mg", "4a", 0, 0.153, 0], ["Cd", "8b", 0.1608, 0.3266, 0.4818], ["Se", "8b", 0.1607, 0.327, 0.869], ["S", "4a", 0, 0.1538, 0.3571]], "relaxed_in": "r²SCAN+rVV10", "starting_structure": "a calculated one from the Alexandria database"}, "ground_state": {"method": "r²SCAN+rVV10", "program": "our DFT code", "energy_above_hull_meV_per_atom": 42, "magnetic_order": "none"}, "notes_on_the_results": {"notes": ["The defect is neutral at every Fermi level, with no level found in the gap. No positive state was found to be stable in the gap. No negative state was found to be stable in the gap.", "Counting from the valence-band top, the study from r²SCAN+rVV10's energies, in the same gap, has no level in the gap.", "At a charge of 0, it has 2 Mg at 2.54 Å and 2 Cd at 2.63 Å, where S had 2 Mg at 2.44 Å and 2 Cd at 2.54 Å.", "HSE06 often makes so wide a gap too narrow, by a few tenths of an eV or, in the widest, by over 2 eV, so levels may lie further from one edge or both than is given, and one just inside the true gap may be missed."], "on_the_method": {"known_error": "This sort of defect wasn't checked systematically, but donors' levels deeper than 0.1 eV were 0.3 eV from measured ones on average, and anion vacancies' 0.5 eV."}}, "run_times": {"this_property": ["Our DFT code, r²SCAN single point, 2 runs (12 atoms): 14 s (36 k-points) and 30 s (120 k-points) on 4 vCPUs (AMD EPYC).", "Our DFT code, r²SCAN single point with band energies, 2 runs (12 atoms, 36 k-points): 13 s (bands at 4 k-points) and 38 s (bands at 55 k-points) on 4 vCPUs (AMD EPYC).", "Our DFT code, HSE06 single point with band energies (12 atoms, 36 k-points, bands at 1 k-point): 86 s on 16 vCPUs (AMD EPYC).", "Our DFT code, r²SCAN single point with band energies (12 atoms, 64 k-points, bands at 4 k-points): 12 s on 4 vCPUs (AMD EPYC 9R45).", "Our DFT code, r²SCAN DFPT Γ-point phonons, permittivity and Born charges with their ground state (12 atoms, 60 k-points, 5×5×5 k-mesh for the density and further k-points of its own for the field's response): 7.2 min on 4 vCPUs (Intel Xeon 6975P-C).", "pydefect, finite-size charge corrections, 17 runs: 2 to 4 s each on 4 vCPUs (AMD EPYC), summing to 48 s.", "Its runs, timed or not, include those on the perfect crystal, and the semilocal search for the defect's structures."]}}